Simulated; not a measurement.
{"formula": "SrAu2Ge", "space_group": "Cmcm", "property": "orbital make-up of the electronic states", "method": {"name": "r²SCAN, with Löwdin's projections of the states", "program": "our DFT code", "known_error": "In our tests on 61 crystals, our DFT code and VASP agreed within 0.05 eV on a centre and 1 point on a share nine times in ten, but another choice of orbitals often changes a share by 10 to 60% of itself, and typically moves a centre by 0.1 eV, or by 0.3 for an early metal's d and 0.7 for a metal's p."}, "notes": ["Our DFT code projects the states on free atoms' orbitals, made orthogonal by Löwdin's method, and our own script averages over energy, so counts and shares are approximate.", "A shell's centre is the mean energy of the middle 80% of its filled states, over all its element's atoms, and its marks are the means around their 10% and 90% points. Its count includes its share of the bonds, so a formally empty shell has one too.", "Energies are from the Fermi level, and states are counted down to −12 eV, or −17 for Ge 4s and Ge 4p. A shell may have gaps between its marks, so its centre is a mean and needn't be a level. Weight in a distant band can pull a mark far out, and the centre too.", "Densities of states are of both spins, and are converged to about 5%, except beside narrow peaks and in dips. Those at the Fermi level are averaged over about 0.1 eV, so beside a steep edge they take in its tail.", "The rest of the states lies in shells that aren't named, such as most elements' outer s, or in no orbital, as between the atoms. Most metals' empty p shells aren't projected on, so their neighbours' counts and shares take in part of that weight.", "The empty d shell of Sr is projected on for the shares, and not for the counts.", "The d shell of Sr is wide enough to take in part of the neighbours' states, so its weight at the Fermi level can be too high.", "These states are calculated without spin–orbit coupling, which would split Au 5d."], "structure": {"cell": {"a": 4.522, "b": 10.77, "c": 7.213}, "sites": [["Sr", "4c", 0, 0.0611, 0.25], ["Au", "8f", 0, 0.3594, 0.0545], ["Ge", "4c", 0, 0.7713, 0.25]], "relaxed_in": "r²SCAN", "starting_structure": "a calculated one from the Alexandria database"}, "values": {"filled_shells": {"Au 5d": {"electrons_per_atom": 9.7, "centre_eV": -4.69, "lower_mark_eV": -5.9, "upper_mark_eV": -3.4}, "Ge 4s": {"electrons_per_atom": 1.7, "centre_eV": -8.48, "lower_mark_eV": -10.3, "upper_mark_eV": -2.2}, "Ge 4p": {"electrons_per_atom": 3.3, "centre_eV": -3.19, "lower_mark_eV": -6.4, "upper_mark_eV": -0.6}}, "states_at_the_fermi_level_per_eV_per_atom": 0.35, "mean_states_per_eV_per_atom_in_ranges_from_the_fermi_level": {"−1.5 to 0 eV": 0.37, "−0.3 to 0 eV": 0.33, "0 to 0.3 eV": 0.42, "0 to 1.5 eV": 0.32}, "shares_at_the_fermi_level_percent": {"Ge 4p": 36, "Sr 4d": 27, "Au 5d": 12, "Ge 4s": 3, "the rest": 22}, "states_at_the_fermi_level_per_eV_per_atom_of_its_element": {"Sr 4d": 0.37, "Au 5d": 0.084, "Ge 4s": 0.039, "Ge 4p": 0.51}}, "ground_state": {"method": "r²SCAN", "program": "our DFT code", "energy_above_hull_meV_per_atom": 78, "magnetic_order": "none"}, "notes_on_the_results": {"notes": ["Within 1.5 eV of the Fermi level the density of states, per eV and atom and averaged over about 0.1 eV, is highest (0.62) at −1.05 eV. It stays above half of that from −1.23 to −0.63 eV. Within 1.5 eV of the Fermi level it is lowest (0.16) at +1.35 eV."]}, "run_times": {"this_property": ["Our DFT code, r²SCAN single point with density of states, 2 runs (8 atoms, 405 k-points, 2,304-point k-mesh for the density of states): 23 to 27 s each on 16 vCPUs (AMD EPYC).", "Of these, the runs added for the analysis of the shells (methods run: r²SCAN) used 7.2 vCPU-minutes.", "Of these, the runs added for the analysis of the Fermi level (methods run: r²SCAN) used 6.1 vCPU-minutes.", "A calculation may also rest on runs that weren't added for it."]}}